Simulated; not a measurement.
{"formula": "K2TaCl6", "space_group": "Fm-3m", "property": "shifts of the vibrations at Γ with pressure", "method": {"name": "harmonic modes at Γ, from force constants by displacements in r²SCAN+rVV10, in cells with 1% less and more volume, with the shape and atoms relaxed, in the same magnetic order", "program": "The DFT code, with our own scripts for the modes and their slopes", "known_error": "We haven't tested a magnet's slopes against measurement, but in 14 insulators without moments, half of 62 measured slopes, all under 10 cm⁻¹ per GPa, were met within 0.4."}, "notes": ["A Grüneisen parameter is −d ln ν/d ln V, and a slope is that times the frequency over the bulk modulus, both at zero pressure and 0 K.", "A line whose frequency is imaginary or zero is given no shift.", "In our tests, two codes' Grüneisen parameters differed by up to 0.15 for lines above 170 cm⁻¹, and mostly by up to 0.4 for those from 90 to 150, and none under 90 was compared. For a line near 90 cm⁻¹ that pressure softens fast, they were −5.9 and −4.4.", "Polar modes are taken at their transverse frequencies.", "The magnetic order lowers the symmetry, and so splits some lines. Their means are given.", "A negative frequency is an imaginary one.", "The values leave out spin–orbit coupling.", "The remaining notes are on the crystal's structure and ground state.", "A real form can lie above another if it is made at high pressure or temperature. DFT can also misrank two forms, as r²SCAN puts rutile above anatase, and hcp Co above bcc.", "Without a U, the gap in r²SCAN+rVV10 of a compound with moments on an open d shell can be several times too narrow.", "The magnetic orders were compared without spin–orbit coupling, which is strong on Ta, and can change which is lowest.", "r²SCAN+rVV10 can choose the wrong magnetic order, or give one to a crystal that really has none."], "caution": "Some of these results are doubtful; see the notes after them.", "values": {"highest_mode_slope_cm-1_per_GPa": null, "highest_mode_gruneisen_parameter": null, "least_gruneisen_parameter_of_modes_from_50_cm-1": null, "modes": [{"frequency_cm-1": -35, "symmetry": "T1g", "allowed_in": "neither Raman nor infrared", "gruneisen_parameter": null, "slope_cm-1_per_GPa": null, "kinetic_energy_and_motion": "Cl 100%; turns TaCl₆ groups"}, {"frequency_cm-1": 69, "symmetry": "T1u", "allowed_in": "infrared", "gruneisen_parameter": null, "slope_cm-1_per_GPa": null, "kinetic_energy_and_motion": "K 83%"}, {"frequency_cm-1": 72, "symmetry": "T2g", "allowed_in": "Raman", "gruneisen_parameter": null, "slope_cm-1_per_GPa": null, "kinetic_energy_and_motion": "K 100%"}, {"frequency_cm-1": 106, "symmetry": "T2u", "allowed_in": "neither Raman nor infrared", "gruneisen_parameter": null, "slope_cm-1_per_GPa": null, "kinetic_energy_and_motion": "Cl 100%; bends TaCl₆ groups"}, {"frequency_cm-1": 151, "symmetry": "T1u", "allowed_in": "infrared", "gruneisen_parameter": null, "slope_cm-1_per_GPa": null, "kinetic_energy_and_motion": "Cl 67%, Ta 33%; bends TaCl₆ groups"}, {"frequency_cm-1": 173, "symmetry": "T2g", "allowed_in": "Raman", "gruneisen_parameter": null, "slope_cm-1_per_GPa": null, "kinetic_energy_and_motion": "Cl 100%; bends TaCl₆ groups"}, {"frequency_cm-1": 260, "symmetry": "Eg", "allowed_in": "Raman", "gruneisen_parameter": null, "slope_cm-1_per_GPa": null, "kinetic_energy_and_motion": "Cl 100%; stretches Ta–Cl antisymmetrically"}, {"frequency_cm-1": 308, "symmetry": "T1u", "allowed_in": "infrared", "gruneisen_parameter": null, "slope_cm-1_per_GPa": null, "kinetic_energy_and_motion": "Cl 81%, Ta 19%; stretches Ta–Cl antisymmetrically"}, {"frequency_cm-1": 356, "symmetry": "A1g", "allowed_in": "Raman", "gruneisen_parameter": null, "slope_cm-1_per_GPa": null, "kinetic_energy_and_motion": "Cl 100%; stretches Ta–Cl symmetrically"}], "bulk_modulus_GPa": 20}, "structure": {"cell": {"a": 9.799}, "sites": [["K", "8c", 0.25, 0.25, 0.25], ["Ta", "4a", 0, 0, 0], ["Cl", "24e", 0.2454, 0, 0]], "relaxed_in": "r²SCAN+rVV10", "starting_structure": "a measured one from the Crystallography Open Database"}, "ground_state": {"method": "r²SCAN+rVV10", "program": "dft", "energy_above_hull_meV_per_atom": 7, "magnetic_order": "ferromagnetic"}, "notes_on_the_results": {"notes": ["Those differ slightly, which adds to the error of any difference between the runs, and can by itself fail a check.", "An imaginary frequency means that in r²SCAN+rVV10 the crystal would distort along that vibration. Moving the atoms along the vibration at 35i cm⁻¹ would lower the space group to I4/m, R-3 or C2/m, or further, depending on how its components are combined.", "No shift counts as a value, since the structure is unstable as calculated.", "Its harmonic spectrum, by frozen waves, has a mode of 512i cm⁻¹ at X. Harmonic force constants are symmetric, but those from this crystal's frozen waves depart from that by up to 1.3 eV/Å², where under 0.01 is usual. So the waves' forces are unsound, perhaps because the electrons didn't keep one state as the atoms moved, and they don't show whether the crystal would distort. The same may have spoilt the numbers here. In a magnet with a gap, an imaginary mode of over half the spectrum's highest frequency may mean that the electrons' calculated state is itself unstable, or nearly so, to another order of charges or orbitals. Its size may then be far off, and it needn't show that the real crystal distorts.", "The remaining notes are on the crystal's structure and ground state.", "Its volume ends 6% smaller than in the measured structure from which it began, which is beyond the usual error.", "Another structure of this formula, one built by analogy with a form of K₂NbCl₆, in space group P4/mnc, lies 6 meV per atom below the crystal.", "A distortion to a lower symmetry strains the crystal by up to 1.4% and shifts atoms by up to 0.01 Å, which is averaged out in the structure that is given."]}, "run_times": {"this_property": ["r²SCAN+rVV10 relaxation in a fixed cell, 5 runs (9 atoms, 243 k-points, spin-polarised): from 10 s to 17 s (both of those: 1 step) on 16 vCPUs (AMD EPYC), summing to 67 s.", "r²SCAN+rVV10 finite-difference Γ-point phonons with their ground state, 3 runs (9 atoms, spin-polarised): from 2.2 min (243 k-points) to 11 min (9×9×9 k-mesh) on 16 vCPUs (Intel Xeon), summing to 20 min.", "r²SCAN+rVV10 finite-difference Γ-point phonons with their ground state (9 atoms, 9×9×9 k-mesh, spin-polarised): 20 min on 16 vCPUs (Intel Xeon).", "Together these used 11 vCPU-hours."]}}